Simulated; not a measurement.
{"formula": "InN", "space_group": "P6_3mc", "property": "the elastic constants, and the bulk, shear and Young's moduli", "method": {"name": "small strains, starting from the crystal as relaxed in optB88-vdW", "program": "VASP 6.6.1", "run_in": "optB88-vdW", "as_run": ["VASP strained the relaxed crystal, in optB88-vdW."], "in_general": "The cell is strained slightly along each independent direction, its atoms are relaxed, and the elastic constants are read from the stresses, in the ground state's own method and magnetic order. The moduli are Hill's means for a dense polycrystal at 0 K. They say how a perfect crystal gives at first, and nothing of when it yields or breaks. Our DFT code, VASP or ABINIT gives the forces and stresses, and our own scripts fit the constants to them. Outside our DFT code they also relax the atoms, and they correct VASP's stress for its cutoff."}, "notes": ["VASP strained the relaxed crystal, in optB88-vdW."], "values": {"bulk_modulus_in_GPa": 125, "shear_modulus_in_GPa": 53, "Young's_modulus_in_GPa": 138}, "structure": {"cell": {"a": 3.57, "c": 5.78}, "sites": [["In", "2b", "1/3", "2/3", 0], ["N", "2b", "1/3", "2/3", 0.3782]], "relaxed_in": "optB88-vdW", "starting_structure": "a measured one from the Crystallography Open Database"}, "notes_on_the_results": {"notes": ["Elastic constants in GPa (atoms relaxed under strains of about 2%, x along a and y in the plane of a and b): C₁₁ = 202, C₁₂ = 96.3, C₁₃ = 78.8, C₃₃ = 211, C₄₄ = 46.1.", "A polycrystal, by Hill's mean: bulk modulus 125 GPa, shear modulus 52.5 GPa, Young's modulus 138 GPa, Poisson's ratio 0.32."]}, "run_times": {"this_calculation": ["The learned potential PET-OMat, finite-difference Hessian to precondition DFT's relaxation, 4 runs (4 atoms): 11 to 12 s each on 4 vCPUs (AMD EPYC), summing to 45 s.", "VASP, optB88-vdW relaxation in a fixed cell for the elastic constants, 4 runs (4 atoms, 5,733 k-points, 3 steps): 1.9 to 13 min each on 16 vCPUs, summing to 29 min.", "Together these used 7.7 vCPU-hours."]}}